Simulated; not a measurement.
{"formula": "Ni14PtSn", "space_group": "Amm2", "property": "plasma frequency and Fermi velocity", "method": {"name": "r²SCAN", "program": "The DFT code and BoltzTraP2 26.3.1", "known_error": "In our tests on 28 metals, its plasma frequencies missed the measured ones by 13% in the median and were mostly too high, most of all in the magnets Fe and FeSn, at 1.7 and 2.6 times the measured."}, "notes": ["BoltzTraP2 interpolated the bands from 1296 irreducible k-points. The sums over the Fermi surface are at 300 K, without spin–orbit coupling. The plasma frequency is Drude's, unscreened. All electrons are taken to have one mean free path λ, which isn't calculated. Correlations that make electrons heavier are left out.", "These are the figures of the magnetic order that is given, and can change much with that order.", "The remaining notes are on the crystal's structure and ground state.", "r²SCAN can give a metal moments that are too large, or that the real one lacks, and can choose the wrong order."], "values": {"plasma_frequency_eV": 4.11, "rms_fermi_velocity_1e5_m_per_s": 2.79, "resistivity_times_mean_free_path_1e-16_ohm_m2": 11.5, "lowest_plasma_frequency_eV": 3.94, "highest_plasma_frequency_eV": 4.39, "resistivity_times_mean_free_path_along_best_axis_1e-16_ohm_m2": 10.9, "resistivity_times_mean_free_path_along_worst_axis_1e-16_ohm_m2": 12.1, "spin_polarisation_of_current_percent": 61}, "structure": {"cell": {"a": 8.243, "b": 5.119, "c": 8.749}, "sites": [["Ni", "2a", 0, 0, 0], ["Ni", "2a", 0, 0, 0.5017], ["Ni", "4c", 0.239, 0, 0.1654], ["Ni", "4c", 0.2428, 0, 0.6655], ["Ni", "4d", 0, 0.2516, 0.2493], ["Ni", "4e", 0.5, 0.2507, 0.5863], ["Ni", "8f", 0.2359, 0.2496, 0.9201], ["Pt", "2b", 0.5, 0, 0.836], ["Sn", "2b", 0.5, 0, 0.3365]], "relaxed_in": "r²SCAN", "starting_structure": "a calculated one from the Alexandria database"}, "ground_state": {"method": "r²SCAN", "program": "dft", "energy_above_hull_meV_per_atom": 94, "magnetic_order": "ferromagnetic"}, "notes_on_the_results": {"notes": ["The plasma frequency is 4.39 eV along a, 3.98 along b and 3.94 along c, with a root mean square of 4.11.", "The resistivity times λ is 10.9 × 10⁻¹⁶ Ω m² along a, 11.5 along b and 12.1 along c, with a harmonic mean of 11.5.", "The mean plasma frequency is 3.69 eV for the majority spin and 1.81 eV for the minority spin, which add in squares. In these sums the two spins have 0.15 and 0.81 states per eV and atom, with root-mean-square velocities of 6.36 and 1.34 × 10⁵ m/s. With one relaxation time, the current's spin polarisation is 61%, in favour of the majority spin."]}, "run_times": {"this_property": ["r²SCAN single point with band energies, 15 runs (16 atoms, 1,200 k-points, spin-polarised): from 3.3 min to 6.5 min (both of those: bands at 160 k-points) on 16 vCPUs (Intel Xeon), summing to 68 min.", "BoltzTraP2, band interpolation and Boltzmann transport, 4 runs (16 atoms, 28 bands): from 18 s (78 irreducible k-points) to 39 s (1,296 irreducible k-points) on 4 vCPUs (AMD EPYC), summing to 1.8 min.", "Together these used 18 vCPU-hours."]}}